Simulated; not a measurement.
{"formula": "KSr2USe5", "space_group": "Immm", "property": "Bader charges", "method": {"name": "r²SCAN+rVV10, with Bader's analysis of the density", "program": "our DFT code", "known_error": "In our tests on over 100 crystals, our DFT code's and VASP's mean charges of an element differed by 0.01 e in the median, and by about 0.3 e at most, in perchlorates, where our DFT code's match a calculation with all the electrons."}, "notes": ["Sites are numbered by element in the order of the structure's list, and are given only where an element's atoms differ by 0.05 e or more.", "A Bader charge is not an oxidation state: in a salt it's usually smaller, and in an alloy it also counts how the atoms share the space.", "Our own script averages the atoms' charges, and gives any maximum of the density on a bond between two like atoms of a non-metal or metalloid to those atoms.", "The values leave out spin–orbit coupling.", "The remaining notes are on the crystal's structure and ground state.", "A partly filled 5f shell has several states in r²SCAN, and a calculation can end in one that is up to 0.1 eV per atom above the lowest, with another gap and another ranking of the magnetic orders.", "The ground state's moments on uranium are the spins alone, without the orbital moments that spin–orbit coupling brings. The real moments on uranium, and their order, may be quite different, or they may vanish.", "r²SCAN puts the filled 5f levels of uranium too high and the empty ones too low, so the real gap may be much wider than r²SCAN's.", "With spin–orbit coupling a gap in r²SCAN+rVV10 is usually too narrow, so it needn't be nearer the real one than the gap without.", "r²SCAN+rVV10 can choose the wrong magnetic order, or give one to a crystal that really has none."], "caution": "The crystal's structure or ground state is in some doubt; see the notes after the results.", "structure": {"cell": {"a": 5.288, "b": 7.61, "c": 14.804}, "sites": [["K", "2a", 0, 0, 0], ["Sr", "4j", 0.5, 0, 0.2917], ["U", "2c", 0.5, 0.5, 0], ["Se", "2d", 0.5, 0, 0.5], ["Se", "8l", 0, 0.2414, 0.3638]], "relaxed_in": "r²SCAN+rVV10", "starting_structure": "a calculated one from the Alexandria database"}, "values": {"mean_charges_e": {"K": 0.87, "Sr": 1.54, "U": 1.97, "Se": -1.18}, "charges_of_unlike_sites_e": {"Se1": -1.08, "Se2": -1.21}, "mean_basin_volumes_Å3": {"K": 25.9, "Sr": 21.0, "U": 18.8, "Se": 41.6}}, "ground_state": {"method": "r²SCAN+rVV10", "program": "our DFT code", "energy_above_hull_meV_per_atom": 115, "magnetic_order": "antiferromagnetic", "kind_of_order_is_decided_in_this_method": false}, "notes_on_the_results": {"notes": ["The remaining notes are on the crystal's structure and ground state.", "The magnetic order is undecided, since the states that were compared may fill their orbitals differently."]}, "run_times": {"this_property": ["Our DFT code, r²SCAN+rVV10 single point with Bader charges (18 atoms, 64 k-points, spin-polarised): 87 s on 16 vCPUs (Intel Xeon)."]}}